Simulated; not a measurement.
{"material": "amorphous Ta₀.₉In₀.₁O₂.₄ on GaN", "family": "amorphous insulators on GaN and silicon carbide", "design": {"channel": "GaN", "host": "Ta", "guest": "In", "share": 0.1, "nitrogen": 0}, "what": "band alignment of amorphous Ta₀.₉In₀.₁O₂.₄ on GaN(0001)", "method": "The line-up is the mean of 10 stacks in r²SCAN, and the insulator's edges are the median of 6 vibrating cells in dielectric-dependent PBE0. All were quenched with the learned potential PET-MAD. The channel's edges are HSE06's, with spin–orbit coupling. The code is our DFT code, but for the channel's lattice and spin–orbit shift and the permittivity, which are VASP's. The interfaces are abrupt, with no interlayer. A stack has a gap if r²SCAN gives it over 0.3 eV at its one k-point. The others are averaged in, and the barriers are unsound if they are the majority. The optical permittivity is from r²SCAN in VASP.", "check_against_measurements": {"summary": "Barriers for holes were compared with 18 photoemission values from three groups, mostly of simple oxides on GaN. A change of insulator within one group's values was 0.63 eV off, against 1.03 eV for predicting no change, but among the metal oxides alone it was hardly better than predicting no change. Barriers for electrons failed the same check (1.6 eV off, no better than no change), and oxynitrides, the interface's own dipole and the other properties are unchecked.", "properties": {"barrier for holes": {"bar": "missed, with an error in a change of 0.63 eV, where 0.5 was allowed and predicting no change gives 1.03", "least_change_taken_as_resolved": "0.65 eV"}}, "failed": {"barrier for electrons": "an error in a change of 1.63 eV, against a bar of 0.50 and 1.60 for predicting no change"}}, "known_limit": "Against 12 measured cases on GaN and SiC, ten of this method's conduction edges were within about 0.8 eV, as often high as low. MgO's was about 3 eV too low, and that of an oxide of Al and Ti 1.5 eV too high. So a change in the barrier for electrons between insulators was no better than predicting none.", "caveats": ["By our own rule, a cell is partly crystallised if its cations' strongest Bragg peak is over half a perfect crystal's. Glassy ones have 0.15 to 0.4 of it, and some lie between.", "The hybrid's gaps of these glasses can miss those of real films by about 2 eV either way. Silica's is 9.9 eV against a measured 8.9 (Afanas'ev and Stesmans, 2000), and MgO's barriers on GaN are 2.3 eV for holes and 0.1 for electrons, against a measured 1.2 and 2.8 (Supardan and colleagues, 2019)."], "against_photoemission": "This very pair wasn't compared. In the check's Ta₂O₅ on GaN, the insulator's conduction edge over the channel's valence edge is 0.78 eV above one group's measured value, and the barrier for holes is 0.44 eV above one group's measured value. This design may miss by another amount.", "percent_of_stacks_with_a_gap": 100.0, "channel_gap_ev": 3.154, "values": {"electron_barrier_ev": 1.313, "hole_barrier_ev": 1.043, "insulator_gap_ev": 5.509, "density_g_cm3": 6.808, "optical_permittivity": 3.933}, "standard_errors_of_sampling": {"electron_barrier_ev": 0.153, "hole_barrier_ev": 0.152, "insulator_gap_ev": 0.197, "density_g_cm3": 0.163, "optical_permittivity": 0.114}, "partly_crystallised_but_counted_with_the_rest": {"stacks": "0 of 10", "cells_of_the_glass": "0 of 6"}, "definitions": "The barrier for holes is the channel's valence edge less the insulator's, and that for electrons is the insulator's conduction edge less the channel's. By our own rule, the glass's valence edge passes over one filled level for every 20 anions, which in oxides usually puts it 0.2 to 0.7 eV under the highest, and with nitrogen can put it further. Its conduction edge passes over up to as many empty levels that are spread over fewer than ten atoms.", "run_times": ["r²SCAN and HSE06 on the channel's crystal in our DFT code (4 atoms): 11 s on 16 vCPUs (Intel Xeon).", "melt, quench and vibrations of the glass with PET-MAD, 6 runs (102 atoms): 977 to 1,163 s each on 4 vCPUs (Intel Xeon).", "r²SCAN relaxation of the glass in our DFT code, 6 runs (102 atoms): 359 to 1,834 s each on 16 vCPUs (Intel Xeon).", "levels of the glass in our DFT code, once with HSE06 and twice with dielectric-dependent PBE0, 6 runs (102 atoms): 379 to 1,268 s each on 16 vCPUs (Intel Xeon).", "melt and quench of the insulator on the channel with PET-MAD, 10 runs (279 atoms): 822 to 1,448 s each on 16 vCPUs (AMD EPYC, Intel Xeon).", "r²SCAN relaxation of the stack in our DFT code, 10 runs (369 atoms): 423 to 1,060 s each on 16 vCPUs (Intel Xeon)."]}